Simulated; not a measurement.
{"formula": "CrNb2Te6", "space_group": "C2/m", "property": "orbital make-up of the electronic states", "method": {"name": "r²SCAN+rVV10, with Löwdin's projections of the states", "program": "our DFT code", "known_error": "In our tests on 61 crystals, our DFT code and VASP agreed within 0.05 eV on a centre and 1 point on a share nine times in ten, but another choice of orbitals often changes a share by 10 to 60% of itself, and typically moves a centre by 0.1 eV, or by 0.3 for an early metal's d and 0.7 for a metal's p."}, "notes": ["Our DFT code projects the states on free atoms' orbitals, made orthogonal by Löwdin's method, and our own script averages over energy, so counts and shares are approximate.", "A shell's centre is the mean energy of the middle 80% of its filled states, over all its element's atoms, and its marks are the means around their 10% and 90% points. Its count includes its share of the bonds, so a formally empty shell has one too.", "Energies are from the Fermi level, and states are counted down to −17 eV. A shell may have gaps between its marks, so its centre is a mean and needn't be a level. Weight in a distant band can pull a mark far out, and the centre too.", "Densities of states are of both spins, and are converged to about 5%, except beside narrow peaks and in dips. Those at the Fermi level are averaged over about 0.1 eV, so beside a steep edge they take in its tail.", "The rest of the states lies in shells that aren't named, such as most elements' outer s, or in no orbital, as between the atoms. Most metals' empty p shells aren't projected on, so their neighbours' counts and shares take in part of that weight.", "These states are calculated without spin–orbit coupling, which would split Te 5p.", "The remaining notes are on the crystal's structure and ground state.", "r²SCAN+rVV10 can give a metal moments that are too large, or that the real one lacks, and can choose the wrong order."], "caution": "The crystal's structure or ground state is in some doubt; see the notes after the results.", "structure": {"cell": {"a": 14.587, "b": 3.747, "c": 9.273, "beta": 106.91}, "sites": [["Cr", "2a", 0, 0, 0], ["Nb", "4i", 0.3196, 0, 0.6459], ["Te", "4i", 0.0295, 0, 0.3042], ["Te", "4i", 0.3203, 0, 0.3464], ["Te", "4i", 0.3608, 0, 0.9657]], "relaxed_in": "r²SCAN+rVV10", "starting_structure": "a calculated one from the Alexandria database"}, "values": {"filled_shells": {"Cr 3d": {"electrons_per_atom": 4.9, "centre_eV": -1.94, "lower_mark_eV": -4.1, "upper_mark_eV": -0.8}, "Nb 4d": {"electrons_per_atom": 4.2, "centre_eV": -2.51, "lower_mark_eV": null, "upper_mark_eV": -0.5}, "Te 5s": {"electrons_per_atom": 1.8, "centre_eV": -11.17, "lower_mark_eV": -12.1, "upper_mark_eV": -7.8}, "Te 5p": {"electrons_per_atom": 4.2, "centre_eV": -2.81, "lower_mark_eV": -4.7, "upper_mark_eV": -0.9}}, "states_at_the_fermi_level_per_eV_per_atom": 0.44, "mean_states_per_eV_per_atom_in_ranges_from_the_fermi_level": {"−1.5 to 0 eV": 0.75, "−0.3 to 0 eV": 0.43, "0 to 0.3 eV": 0.47, "0 to 1.5 eV": 0.46}, "shares_at_the_fermi_level_percent": {"Te 5p": 48, "Nb 4d": 41, "Cr 3d": 6, "Te 5s": 1, "the rest": 3}, "states_at_the_fermi_level_per_eV_per_atom_of_its_element": {"Cr 3d": 0.25, "Nb 4d": 0.82, "Te 5s": 0.01, "Te 5p": 0.32}}, "ground_state": {"method": "r²SCAN+rVV10", "program": "our DFT code", "energy_above_hull_meV_per_atom": 37, "magnetic_order": "antiferromagnetic", "kind_of_order_is_decided_in_this_method": false}, "notes_on_the_results": {"notes": ["Part of Nb 4d lies far down, among the s bands, which pull its lower mark down to −6.8 eV, so that isn't given as a value.", "Within 1.5 eV of the Fermi level the density of states, per eV and atom and averaged over about 0.1 eV, is highest (1.06) at −1.30 eV. Within 1.5 eV of the Fermi level it is lowest (0.37) at +0.80 eV.", "The remaining notes are on the crystal's structure and ground state.", "The magnetic order is undecided, since the lowest states are too close to rank with confidence."]}, "run_times": {"this_property": ["Our DFT code, r²SCAN+rVV10 single point with density of states (18 atoms, 10×10×10 k-mesh, 18×18×18 k-mesh for the density of states, spin-polarised): 8.8 min on 32 vCPUs (AMD EPYC)."]}}